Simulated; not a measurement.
{"formula": "MgPd2Al2", "space_group": "P4/mbm", "property": "electric field gradients and quadrupole couplings", "method": {"name": "r²SCAN", "program": "our DFT code", "known_error": "In our tests on 74 crystals, 83 quadrupole couplings of various elements lay typically 10% from the measured ones, and within 25% four times in five, though small ones can be far off."}, "notes": ["The gradients are for atoms at rest. Vzz is the tensor's principal value of largest size. A coupling is the size of eQVzz/h, for the isotope's tabulated quadrupole moment Q (Stone, IAEA, INDC(NDS)-0833, 2021).", "The gradient at Pd is what is left of large parts that cancel. In our repeats of gradients over 0.3 × 10²¹ V/m² that passed our other checks, our DFT code's and VASP's sizes differed by over a quarter at 3 of 36 sites of Pd and 12 of 55 of Pt."], "caution": "Some of these results are doubtful; see the notes after them.", "values": {"sites": {"Mg": {"Vzz_1e21_V_per_m2": 0.5, "asymmetry": 0.0, "isotope": "25Mg", "quadrupole_coupling_size_MHz": 2.38, "highest_NQR_line_MHz": 0.715}, "Pd": {"Vzz_1e21_V_per_m2": -8.31, "asymmetry": 0.05, "isotope": "105Pd", "quadrupole_coupling_size_MHz": 133, "highest_NQR_line_MHz": 39.8}, "Al": {"Vzz_1e21_V_per_m2": -1.31, "asymmetry": 0.51, "Vzz_axis": "at right angles to c (towards a neighbouring Al)", "isotope": "27Al", "quadrupole_coupling_size_MHz": 4.64, "highest_NQR_line_MHz": 1.33}}}, "structure": {"cell": {"a": 7.319, "c": 2.909}, "sites": [["Mg", "2a", 0, 0, 0], ["Pd", "4h", 0.1656, 0.6656, 0.5], ["Al", "4g", 0.3692, 0.8692, 0]], "relaxed_in": "r²SCAN", "starting_structure": "a calculated one from the Alexandria database"}, "ground_state": {"method": "r²SCAN", "program": "our DFT code", "energy_above_hull_meV_per_atom": 49, "magnetic_order": "none"}, "notes_on_the_results": {"notes": ["By Löwdin's projections, Al's p orbital along the axis of Vzz holds 0.87 electrons, and the two across it 0.86 each on average. These counts move charge from anions to cations, so they compare only between sites with like neighbours, and to about 0.03 electron. In our tests an imbalance of under 0.2 electron followed the gradient poorly.", "At Mg and Pd, a coarser mesh of k-points may change the gradient by up to a quarter, or by 0.04 × 10²¹ V/m² where it is small.", "The remaining notes are on the crystal's structure and ground state.", "Another structure of this formula, one from Alexandria in space group P4/mbm too but with its atoms arranged differently, lies 13 meV per atom below the crystal."]}, "run_times": {"this_property": ["Our DFT code, r²SCAN single point with electric field gradients (10 atoms, 2,432 k-points): 16 s on 16 vCPUs (Intel Xeon).", "Our DFT code, r²SCAN single point with electric field gradients (10 atoms, 1,152 k-points): 30 s on 4 vCPUs (Intel Xeon).", "Our DFT code, r²SCAN single point (10 atoms, 550 k-points): 10 s on 4 vCPUs (AMD EPYC).", "Together these used 6.9 vCPU-minutes."]}}